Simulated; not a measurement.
{"series": "surface segregation, as the crystal changes (dopant: Si; its sublattice: cation sites; face: (001)-c(4×4)β; cover: none)", "what_changes": "the crystal", "about": "These values are gathered from the members' own records, and the series may have further members that aren't given here. A pair of members is compared in the methods that have both. The methods disagree on it if two put it in opposite orders, each by more than any stated margin, and it's otherwise too close to tell if one is within that margin. Signs are counted likewise. A percentage is null where the mean size is within the margin. Agreement between methods doesn't show that they're right.", "quantities": [{"quantity": "the segregation energy from a deep layer to the lowest site in the outermost layer of the atoms that it replaces, with any cover left in place, in eV", "methods_and_checks": ["Plane-wave PAW DFT on slabs in the DFT code, with no zero-point terms. The structures were relaxed with r²SCAN+rVV10, and any other method is a single point on those. This sort of step missed our check against measurements. Against 6 measured segregation enthalpies on Si(001) and Ge(001), r²SCAN+rVV10 was off by 0.29 eV on average (53% of their mean size), and too low in 4. On the same structures the error was 0.30 eV (53%) in HSE06-D3(BJ), 0.26 eV (47%) in rev-vdW-DF2, 0.28 eV (51%) in RPBE. Of 9 differences over 0.3 eV between those cases, r²SCAN+rVV10 had the right sign in 8, and was off by 0.39 eV (72%) on average. The references are all one laboratory's, from growth that may not have reached equilibrium, and no compound was checked. RPBE has no dispersion term, so can put a state that dispersion binds, as it does a large adsorbed molecule, far too high. The methods' agreement is therefore also counted without it. "], "members": [{"member": "AlAs", "r²SCAN+rVV10": -1.01, "HSE06-D3(BJ)": -1.01, "rev-vdW-DF2": -0.95, "RPBE": -0.97}, {"member": "GaAs", "note": "The program warned of one of its states in HSE06-D3(BJ).", "r²SCAN+rVV10": -0.82, "HSE06-D3(BJ)": -0.91, "rev-vdW-DF2": -0.67, "RPBE": -0.69}], "agreement": {"margin": 0.03, "all methods but RPBE": {"on_each_member's_sign": {"agree": 2, "disagree": 0}, "on_each_pair's_order": {"agree": 1, "disagree": 0}}, "all methods": {"on_each_member's_sign": {"agree": 2, "disagree": 0}, "on_each_pair's_order": {"agree": 1, "disagree": 0}}, "HSE06-D3(BJ) against r²SCAN+rVV10": {"on_each_member's_sign": {"agree": 2, "disagree": 0}, "on_each_pair's_order": {"agree": 1, "disagree": 0}, "mean_difference": -0.045, "mean_absolute_difference_as_percent_of_the_mean_size": 4.9, "mean_absolute_difference_in_changes_between_members_as_percent_of_their_mean_size": 47.4}, "rev-vdW-DF2 against r²SCAN+rVV10": {"on_each_member's_sign": {"agree": 2, "disagree": 0}, "on_each_pair's_order": {"agree": 1, "disagree": 0}, "mean_difference": 0.105, "mean_absolute_difference_as_percent_of_the_mean_size": 11.5, "mean_absolute_difference_in_changes_between_members_as_percent_of_their_mean_size": 47.4}, "RPBE against r²SCAN+rVV10": {"on_each_member's_sign": {"agree": 2, "disagree": 0}, "on_each_pair's_order": {"agree": 1, "disagree": 0}, "mean_difference": 0.085, "mean_absolute_difference_as_percent_of_the_mean_size": 9.3, "mean_absolute_difference_in_changes_between_members_as_percent_of_their_mean_size": 47.4}}}, {"quantity": "the segregation energy from a deep layer to the lowest site in the second outermost layer of the atoms that it replaces, with any cover left in place, in eV", "methods_and_checks": ["Plane-wave PAW DFT on slabs in the DFT code, with no zero-point terms. The structures were relaxed with r²SCAN+rVV10, and any other method is a single point on those. This sort of step missed our check against measurements. Against 6 measured segregation enthalpies on Si(001) and Ge(001), r²SCAN+rVV10 was off by 0.29 eV on average (53% of their mean size), and too low in 4. On the same structures the error was 0.30 eV (53%) in HSE06-D3(BJ), 0.26 eV (47%) in rev-vdW-DF2, 0.28 eV (51%) in RPBE. Of 9 differences over 0.3 eV between those cases, r²SCAN+rVV10 had the right sign in 8, and was off by 0.39 eV (72%) on average. The references are all one laboratory's, from growth that may not have reached equilibrium, and no compound was checked. RPBE has no dispersion term, so can put a state that dispersion binds, as it does a large adsorbed molecule, far too high. The methods' agreement is therefore also counted without it. "], "members": [{"member": "AlAs", "r²SCAN+rVV10": -0.42, "HSE06-D3(BJ)": -0.42, "rev-vdW-DF2": -0.42, "RPBE": -0.44}, {"member": "GaAs", "note": "The program warned of one of its states in HSE06-D3(BJ).", "r²SCAN+rVV10": -0.32, "HSE06-D3(BJ)": -0.37, "rev-vdW-DF2": -0.26, "RPBE": -0.26}], "agreement": {"margin": 0.03, "all methods but RPBE": {"on_each_member's_sign": {"agree": 2, "disagree": 0}, "on_each_pair's_order": {"agree": 1, "disagree": 0}}, "all methods": {"on_each_member's_sign": {"agree": 2, "disagree": 0}, "on_each_pair's_order": {"agree": 1, "disagree": 0}}, "HSE06-D3(BJ) against r²SCAN+rVV10": {"on_each_member's_sign": {"agree": 2, "disagree": 0}, "on_each_pair's_order": {"agree": 1, "disagree": 0}, "mean_difference": -0.025, "mean_absolute_difference_as_percent_of_the_mean_size": 6.8, "mean_absolute_difference_in_changes_between_members_as_percent_of_their_mean_size": 50.0}, "rev-vdW-DF2 against r²SCAN+rVV10": {"on_each_member's_sign": {"agree": 2, "disagree": 0}, "on_each_pair's_order": {"agree": 1, "disagree": 0}, "mean_difference": 0.03, "mean_absolute_difference_as_percent_of_the_mean_size": 8.1, "mean_absolute_difference_in_changes_between_members_as_percent_of_their_mean_size": 60.0}, "RPBE against r²SCAN+rVV10": {"on_each_member's_sign": {"agree": 2, "disagree": 0}, "on_each_pair's_order": {"agree": 1, "disagree": 0}, "mean_difference": 0.02, "mean_absolute_difference_as_percent_of_the_mean_size": 10.8, "mean_absolute_difference_in_changes_between_members_as_percent_of_their_mean_size": 80.0}}}]}